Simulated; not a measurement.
{"formula": "C4H2KN3O", "space_group": "P2_1/c", "property": "Seebeck coefficient against doping and temperature", "of": {"carriers": "electrons"}, "method": {"name": "Boltzmann equation at a constant relaxation time, on HSE06's bands with spin–orbit coupling, as our own script fitted them to its levels and r²SCAN's", "program": "The DFT code and BoltzTraP2 26.3.1", "known_error": "In our only tests with gaps over 1 eV in r²SCAN, on three oxides and TiCoSb, whose gaps reach 2.2 eV, it fell short of all 14 measured coefficients, typically by a third. Our checks add no k-points between the lines that a note describes, so a value can occasionally be off by several times what they show, above all where many bands cross near an edge, as in a supercell."}, "notes": ["Each mass is that of one parabolic band with as many electrons and the same conductivity or Seebeck coefficient.", "While one sign of carrier conducts, the coefficient depends on how the relaxation time changes with energy, and not on its length. The second set of values has scattering in proportion to the density of states, which in doped crystals missed measurements by more, nearly always falling short, and sometimes had the wrong sign.", "The highest power factor is sought among the dopings of 10¹⁷ to 10²¹ per cm³ that give the coefficient the carriers' own sign, and leave the Fermi level within 0.5 eV of the gap.", "Doping only moves the Fermi level in the static crystal's bands, which is crude at 10²¹ per cm³. Phonon drag and polarons are left out, and whether the crystal can be so doped or so heated isn't calculated.", "The remaining notes are on the crystal's structure and ground state.", "The gap in r²SCAN+rVV10 is typically 20 to 30% too narrow, by our tests."], "caution": "Some of these results are doubtful; see the notes after them.", "structure": {"cell": {"a": 8.175, "b": 3.748, "c": 19.017, "beta": 94.06}, "sites": [["K", "4e", 0.153, 0.1825, 0.0962], ["C", "4e", 0.167, 0.229, 0.325], ["C", "4e", 0.2432, 0.5616, 0.9365], ["C", "4e", 0.2938, 0.0992, 0.3757], ["C", "4e", 0.4592, 0.1428, 0.3656], ["O", "4e", 0.0183, 0.1936, 0.3365], ["N", "4e", 0.1932, 0.6939, 0.9861], ["N", "4e", 0.2111, 0.117, 0.7655], ["N", "4e", 0.4038, 0.6873, 0.1459], ["H", "4e", 0.124, -0.0146, 0.7342], ["H", "4e", 0.3293, 0.0621, 0.758]], "relaxed_in": "r²SCAN+rVV10", "starting_structure": "a measured one from the Crystallography Open Database"}, "values": {"net_doping_per_cm3": [1e+18, 1e+19, 1e+20, 1e+21], "seebeck_coefficient_microvolt_per_K": {"300 K": [-725, -526, -329, -138], "600 K": [-762, -564, -365, -161], "900 K": [-778, -579, -380, -176]}, "seebeck_coefficient_with_scattering_by_density_of_states_microvolt_per_K": {"300 K": [-689, -491, -294, -115], "600 K": [-753, -555, -357, -159], "900 K": [-777, -579, -380, -179]}, "seebeck_coefficient_by_axis_microvolt_per_K": {"best conducting": {"300 K": [-735, -537, -339, -146], "600 K": [-766, -568, -369, -163], "900 K": [-775, -576, -377, -170]}, "second": {"300 K": [-707, -509, -311, -121], "600 K": [-753, -555, -356, -154], "900 K": [-781, -582, -384, -183]}, "third": {"300 K": [null, null, null, null], "600 K": [null, null, null, null], "900 K": [null, null, null, null]}}, "conductivity_over_relaxation_time_1e18_per_ohm_m_s": {"300 K": [0.0038, 0.038, 0.37, 3.2], "600 K": [0.0025, 0.025, 0.25, 2.2], "900 K": [0.0019, 0.019, 0.18, 1.7]}, "conductivity_over_relaxation_time_by_axis_1e18_per_ohm_m_s": {"best conducting": {"300 K": [0.007, 0.07, 0.7, 6.3], "600 K": [0.005, 0.05, 0.49, 4.4], "900 K": [0.0037, 0.037, 0.37, 3.3]}, "second": {"300 K": [0.0043, 0.043, 0.42, 3.3], "600 K": [0.0025, 0.025, 0.25, 2.1], "900 K": [0.0018, 0.018, 0.18, 1.6]}, "third": {"300 K": [null, null, null, null], "600 K": [null, null, null, null], "900 K": [null, null, null, null]}}, "fermi_level_above_the_conduction_band_bottom_eV": {"300 K": [-0.17, -0.11, -0.05, 0.03], "600 K": [-0.38, -0.26, -0.14, -0.01], "900 K": [-0.61, -0.43, -0.25, -0.05]}, "conductivity_mass_in_electron_masses": {"300 K": [7.4, 7.4, 7.6, 8.8], "600 K": [11, 11, 11, 13], "900 K": [15, 15, 15, 17]}, "seebeck_mass_in_electron_masses": {"300 K": [6.0, 6.0, 6.0, 5.4], "600 K": [4.0, 4.0, 4.0, 3.4], "900 K": [3.0, 3.0, 3.0, 2.6]}, "highest_power_factor_over_relaxation_time_1e10_W_per_m_K2_s": {"300 K": 6.6, "600 K": 6.0, "900 K": 5.3}, "doping_at_that_power_factor_per_cm3": {"300 K": 6e+20, "600 K": 7e+20, "900 K": 8e+20}, "seebeck_coefficient_at_that_power_factor_microvolt_per_K": {"300 K": -181, "600 K": -200, "900 K": -201}, "gap_of_these_bands_eV": 5.08}, "ground_state": {"method": "r²SCAN+rVV10", "program": "dft", "energy_above_hull_meV_per_atom": 193, "magnetic_order": "none"}, "notes_on_the_results": {"notes": ["The electrons are so heavy that they may hop rather than move in bands, which the calculation assumes.", "The bands are r²SCAN's, corrected by a fit to HSE06's own levels at 36 k-points. Near the edges the fit misses a point that is left out of it by about 3 meV, on average.", "The bands have a gap of 5.08 eV.", "The sums count the calculated bands' states within 1.2 eV of the band edges, with BoltzTraP2's limit on the Fermi function's argument (fd._FD_XMAX) set to 60. For the second set, our script finds the mean squared velocity at each energy in bins of 0.005 meV, on up to eight randomly shifted k-meshes.", "BoltzTraP2 interpolated the bands from 608 k-points that symmetry leaves distinct, and misses further points near the edges by about 1 meV. The crystal's lattice planes lie up to 19.0 Å apart, so each k-point near a band edge was put on a line of 16 across the zone, at right angles to those planes. As a check, the sums were repeated with lines of half as many, and with a Fourier series that is smoother from one line to the next, each time with other random shifts. That changes the given tables of Seebeck coefficients and conductivities by 2% or less, with a coefficient's size taken as at least 86 μV/K and at most 500. Any that it changes by over 5%, or doesn't give, is null, as is an axis's coefficient wherever its conductivity is. So is any mass or power factor that rests on one, or itself changes by over 10%, or whose best doping isn't settled. The values along an axis are null wherever it conducts under 2% as well as the best, since the fit's errors of a few meV can exceed the bands' own dispersion along it.", "The values without an axis are for grains of all orientations side by side. In so low a symmetry the axes are the conductivity's principal ones, which are found anew at each doping and temperature. It can conduct under 5% as well along the third as it does at best, so the coefficient there is of little use."]}, "run_times": {"this_property": ["r²SCAN single point (44 atoms, 16 k-points): 25 s on 4 vCPUs (AMD EPYC).", "r²SCAN single point (44 atoms, 72 k-points): 18 s on 16 vCPUs (AMD EPYC).", "r²SCAN single point with band energies, 2 runs (44 atoms, 16 k-points): 18 s (bands at 71 k-points) and 24 s (bands at 68 k-points) on 16 vCPUs (AMD EPYC).", "r²SCAN+SOC single point with band energies, 4 runs (44 atoms, 16 k-points): from 21 s (bands at 6 k-points) to 53 s (bands at 56 k-points) on 16 vCPUs (Intel Xeon), summing to 2.6 min.", "Gaussian-process model of a hybrid's correction to the bands, 3 runs: 1 s each on 4 vCPUs (AMD EPYC), summing to 3 s.", "HSE06+SOC single point with band energies, 5 runs (44 atoms, 10 k-points, bands at 6 k-points, light settings): 69 s to 3.0 min each on 32 vCPUs, summing to 9.1 min.", "r²SCAN+SOC single point with band energies, 8 runs (44 atoms, 16 k-points): from 1.8 min to 5.7 min (both of those: bands at 69 k-points) on 16 vCPUs (Intel Xeon), summing to 28 min.", "BoltzTraP2, band interpolation and Boltzmann transport, 3 runs (44 atoms, 17 bands): from 17 s (312 irreducible k-points) to 52 s (608 irreducible k-points) on 4 vCPUs (AMD EPYC), summing to 1.7 min.", "Together these used 13 vCPU-hours."]}}